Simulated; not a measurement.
{"material": "amorphous Hf₀.₆Ti₀.₄O₁.₄₅N₀.₃₆ on monolayer MoS₂", "family": "amorphous insulators on monolayer channels", "design": {"channel": "MoS2", "host": "Hf", "guest": "Ti", "share": 0.4, "nitrogen": 0.2}, "what": "one periodic stack of amorphous Hf₀.₆Ti₀.₄O₁.₄₅N₀.₃₆ and monolayer MoS₂, with two interfaces", "formula": "Hf24Mo12Ti16H8N16O60S24", "method": "A stack is periodic, with one perfect trigonal prismatic sheet of 12 formula units between the two faces of a film of the insulator. The film was melted and quenched alone by the learned potential PET-MAD, with every mass set to 25 u, and four hydrogens on each face, which extra anions balance (two H₂O in an oxide). Restraints kept it within 21 Å, the anions apart, and each hydrogen on an anion near its face. That potential, with D3's dispersion, laid the sheet on the film and set the stack's height. Then r²SCAN+rVV10 relaxed its atoms for up to about eight steps at Γ, and r²SCAN at one other k-point lined up the sheet and the film's middle by the potentials at their atoms. The insulator's edges are medians over 6 cells of the glass alone, which PET-MAD quenched and r²SCAN relaxed. They are from PBE0 with 1/ε∞ of exact exchange, in one snapshot of PET-MAD's zero-point and 300 K vibrations. The sheet is cut from the 2H crystal, as r²SCAN+rVV10 relaxes that. Its edges are the free sheet's in HSE06, each moved as spin–orbit coupling moves r²SCAN's. The code is our DFT code, but for the crystal, the spin–orbit shifts and the glass's ε∞, which are VASP's.", "check_against_measurements": {"summary": "This method failed its check, against 20 barriers for holes by photoemission on MoS₂ and WS₂ of one or more layers. A change of insulator was 1.31 eV off (root mean square), where 0.5 was allowed and predicting no change gives 1.28. The values were 1.0 eV off, and the worst, one each of TiO₂ and ZnO, 2.5 eV. Three changes of channel on silica were 0.95 eV off, against 0.57. Six conduction edges by internal photoemission were from 0.4 eV too low to 1.4 eV too high. These figures are from before hydrogen was tethered to the anions in the melt. The channel's gap, which the barrier for electrons subtracts, is unchecked, as are the density, the permittivity and the bonds.", "properties": {}}, "caveats": ["The barriers rest on the dipoles of the film's faces, which the potential and the assumed amount of hydrogen set, and the standard errors leave that out. The potential feels no long-range field, and nothing keeps a film unpolarised. So a stack's barriers are for the film's middle, between faces whose own can differ by 2 eV. An insulator that is grown on a sheet may meet it quite differently, and its screening of the sheet's gap isn't included.", "A stack has a gap if r²SCAN gives it over 0.3 eV at its one k-point. The others are averaged in, and the mean is unsound if they are the majority.", "By our own rule, a cell is partly crystallised if its cations' strongest Bragg peak is over half a perfect crystal's. Glassy ones have 0.15 to 0.4 of it, and some lie between.", "The hybrid's gaps of these glasses can miss those of real films by about 2 eV either way. Silica's is 9.9 eV against a measured 8.9 (Afanas'ev and Stesmans, 2000).", "The quick quench leaves defects in some films, such as molecules of water, or silicon with under four anions."], "against_photoemission": "This very pair wasn't compared. In the check's Hf₀.₆₄Al₀.₃₆O₁.₈₂ on multilayer MoS₂, the barrier for holes is 0.34 eV below one group's measured value. In the check's HfO₂ on multilayer MoS₂, the barrier for holes is 0.19 eV above the median of 2 series of measurements (whose values span 0.2 eV). Nitrogen moves the valence edge, and this design may miss by another amount.", "this_stack": {"electron_barrier_ev": 1.277, "hole_barrier_ev": 0.662, "r2scan_gap_at_one_k_point_ev": 2.112}, "mean_of_all_stacks": {"electron_barrier_ev": 1.142, "hole_barrier_ev": 0.796, "percent_with_a_gap": 100.0}, "partly_crystallised": false, "strongest_bragg_peak_of_the_cations": 0.216, "closest_pair_across_without_hydrogen": {"atoms": "S–O", "angstrom": 3.15}, "hydrogens_on_no_anion": 0, "oxygens_with_two_or_more_hydrogens": 0, "quench_ps": 14.4, "structure_from_learned_potential": {"lattice_angstrom": [[11.0, 0.0, 0.0], [-5.5, 9.526, 0.0], [0.0, 0.0, 26.069]], "sites_fractional": [["Mo", 0.1826, 0.6736, 0.0593], ["S", 0.8521, 0.3395, 0.0028], ["S", 0.8498, 0.3401, 0.1204], ["Mo", 0.35, 0.0062, 0.0595], ["S", 0.015, 0.6723, 0.0001], ["S", 0.0168, 0.6741, 0.1193], ["Mo", 0.1834, 0.1727, 0.0596], ["S", 0.8494, 0.8398, 0.0], ["S", 0.8491, 0.8388, 0.1194], ["Mo", 0.3502, 0.5072, 0.0593], ["S", 0.0159, 0.1732, 0.0008], ["S", 0.0167, 0.1718, 0.1196], ["Mo", 0.517, 0.84, 0.0594], ["S", 0.182, 0.506, 0.0001], ["S", 0.1853, 0.5101, 0.1192], ["Mo", 0.5173, 0.3401, 0.0595], ["S", 0.1825, 0.0059, 0.9999], ["S", 0.1827, 0.0059, 0.1191], ["Mo", 0.6832, 0.6728, 0.0595], ["S", 0.3502, 0.3396, 0.9999], ["S", 0.3505, 0.3405, 0.1189], ["Mo", 0.8486, 0.0053, 0.06], ["S", 0.5174, 0.6736, 0.9996], ["S", 0.5167, 0.6736, 0.119], ["Mo", 0.683, 0.1721, 0.0606], ["S", 0.3501, 0.8393, 1.0], ["S", 0.3499, 0.8398, 0.1189], ["Mo", 0.8494, 0.5066, 0.0604], ["S", 0.5179, 0.1735, 0.0003], ["S", 0.5158, 0.1733, 0.1195], ["Mo", 0.0154, 0.8391, 0.0595], ["S", 0.6837, 0.5063, 0.0002], ["S", 0.6822, 0.5066, 0.1195], ["Mo", 0.0178, 0.3403, 0.0609], ["S", 0.6838, 0.0073, 0.0003], ["S", 0.6821, 0.0051, 0.1196], ["O", 0.2461, 0.0364, 0.7237], ["Hf", 0.2755, 0.9079, 0.6087], ["O", 0.3305, 0.221, 0.522], ["O", 0.1344, 0.368, 0.2269], ["N", 0.0246, 0.1309, 0.6212], ["Ti", 0.6821, 0.0959, 0.6893], ["O", 0.8104, 0.0725, 0.7268], ["Hf", 0.6175, 0.9114, 0.5911], ["O", 0.5083, 0.4791, 0.6159], ["O", 0.3439, 0.48, 0.4971], ["Hf", 0.2241, 0.9515, 0.3779], ["O", 0.8752, 0.5324, 0.5009], ["O", 0.7438, 0.7294, 0.7679], ["Ti", 0.7641, 0.0655, 0.4947], ["Ti", 0.6405, 0.8801, 0.386], ["Hf", 0.1297, 0.377, 0.4691], ["O", 0.2773, 0.8108, 0.4119], ["Hf", 0.7149, 0.8423, 0.7102], ["N", 0.3084, 0.6886, 0.8331], ["Ti", 0.5698, 0.7002, 0.4735], ["Hf", 0.1225, 0.093, 0.6843], ["O", 0.2968, 0.5893, 0.7243], ["Ti", 0.7461, 0.3619, 0.5245], ["Ti", 0.6436, 0.5885, 0.5649], ["O", 0.7607, 0.8589, 0.6352], ["Hf", 0.0599, 0.6643, 0.5285], ["O", 0.4927, 0.3449, 0.4095], ["N", 0.2515, 0.5084, 0.6216], ["O", 0.9537, 0.3955, 0.6597], ["O", 0.0763, 0.0374, 0.534], ["O", 0.089, 0.959, 0.4343], ["Ti", 0.1794, 0.2056, 0.5742], ["O", 0.6642, 0.3891, 0.5813], ["O", 0.3703, 0.9548, 0.8823], ["O", 0.1577, 0.5607, 0.5161], ["O", 0.5604, 0.6908, 0.4041], ["O", 0.295, 0.249, 0.6342], ["O", 0.7907, 0.8069, 0.858], ["O", 0.7056, 0.4841, 0.6881], ["Hf", 0.4447, 0.1334, 0.7567], ["O", 0.1061, 0.9383, 0.6271], ["Hf", 0.9264, 0.9135, 0.5888], ["O", 0.439, 0.3415, 0.7131], ["N", 0.934, 0.1966, 0.4423], ["O", 0.8383, 0.7146, 0.5647], ["O", 0.0891, 0.6698, 0.6017], ["Hf", 0.7101, 0.3086, 0.8209], ["O", 0.7108, 0.8851, 0.4642], ["O", 0.4885, 0.5608, 0.8116], ["O", 0.0287, 0.2428, 0.3443], ["N", 0.5663, 0.9038, 0.6744], ["O", 0.5929, 0.5337, 0.496], ["O", 0.5719, 0.83, 0.7718], ["O", 0.5424, 0.8556, 0.3285], ["Hf", 0.527, 0.301, 0.6428], ["Ti", 0.6224, 0.7541, 0.8301], ["Hf", 0.9337, 0.8837, 0.8008], ["N", 0.0402, 0.6387, 0.7223], ["O", 0.5751, 0.8594, 0.8703], ["Ti", 0.4566, 0.9037, 0.836], ["O", 0.2828, 0.6026, 0.3194], ["O", 0.7463, 0.1265, 0.6234], ["O", 0.7766, 0.4972, 0.7848], ["O", 0.4249, 0.1014, 0.6145], ["O", 0.0065, 0.4568, 0.3177], ["Hf", 0.946, 0.2624, 0.6024], ["O", 0.6239, 0.2706, 0.4756], ["Hf", 0.4199, 0.9154, 0.4803], ["Hf", 0.1682, 0.6449, 0.3652], ["O", 0.9848, 0.0808, 0.8127], ["Hf", 0.6047, 0.5033, 0.7544], ["N", 0.7636, 0.3489, 0.8944], ["Ti", 0.1722, 0.8324, 0.7415], ["Ti", 0.4145, 0.8035, 0.7215], ["O", 0.5478, 0.6229, 0.7025], ["N", 0.2344, 0.28, 0.4288], ["Ti", 0.3064, 0.5456, 0.798], ["Ti", 0.4061, 0.3589, 0.4713], ["O", 0.1423, 0.2701, 0.7165], ["Hf", 0.5679, 0.1954, 0.4046], ["O", 0.4216, 0.7361, 0.48], ["Ti", 0.2101, 0.0279, 0.4911], ["O", 0.1448, 0.392, 0.8109], ["O", 0.5795, 0.0117, 0.4209], ["N", 0.2821, 0.8111, 0.6761], ["O", 0.8197, 0.0056, 0.5513], ["O", 0.3318, 0.3689, 0.3157], ["Hf", 0.3653, 0.4613, 0.6725], ["Hf", 0.1479, 0.597, 0.6637], ["O", 0.7546, 0.288, 0.3733], ["N", 0.5699, 0.7108, 0.5574], ["Hf", 0.3446, 0.6164, 0.5558], ["O", 0.1022, 0.3026, 0.5449], ["Hf", 0.0103, 0.0878, 0.3962], ["Ti", 0.9305, 0.3165, 0.3841], ["N", 0.3611, 0.9033, 0.7677], ["N", 0.5973, 0.0178, 0.5257], ["O", 0.8535, 0.2782, 0.5372], ["O", 0.4055, 0.1269, 0.3519], ["O", 0.3922, 0.8128, 0.5792], ["O", 0.5269, 0.3091, 0.8005], ["N", 0.1075, 0.7782, 0.3344], ["Ti", 0.3303, 0.2607, 0.3655], ["Hf", 0.1744, 0.4022, 0.2982], ["O", 0.824, 0.9549, 0.3686], ["Hf", 0.9954, 0.2307, 0.7706], ["N", 0.073, 0.4763, 0.4156], ["N", 0.5963, 0.204, 0.7028], ["O", 0.0854, 0.8423, 0.8007], ["O", 0.1604, 0.0895, 0.3486], ["O", 0.3652, 0.0618, 0.4479], ["O", 0.9475, 0.9361, 0.721], ["N", 0.2196, 0.8796, 0.5226], ["O", 0.5788, 0.102, 0.8096], ["Hf", 0.8595, 0.4611, 0.7186], ["O", 0.8665, 0.3193, 0.7724], ["H", 0.0452, 0.7668, 0.3042], ["H", 0.0996, 0.3067, 0.1977], ["H", 0.4598, 0.7683, 0.3179], ["H", 0.9405, 0.4538, 0.293], ["H", 0.2181, 0.6695, 0.8511], ["H", 0.3832, 0.9675, 0.9188], ["H", 0.8198, 0.4437, 0.9114], ["H", 0.7352, 0.2723, 0.9209]]}, "structure_after_r2scan": {"lattice_angstrom": [[11.0, 0.0, 0.0], [-5.5, 9.526, 0.0], [0.0, 0.0, 26.069]], "sites_fractional": [["Mo", 0.2303, 0.6863, 0.06], ["S", 0.8991, 0.3533, 0.0014], ["S", 0.8979, 0.3535, 0.1207], ["Mo", 0.3968, 0.0197, 0.0605], ["S", 0.0631, 0.6862, 0.0002], ["S", 0.0642, 0.687, 0.1201], ["Mo", 0.2312, 0.1866, 0.0601], ["S", 0.8973, 0.8536, 0.0001], ["S", 0.8971, 0.8532, 0.1201], ["Mo", 0.3978, 0.5205, 0.0598], ["S", 0.0642, 0.187, 0.0005], ["S", 0.0644, 0.1861, 0.1199], ["Mo", 0.5645, 0.8535, 0.06], ["S", 0.2305, 0.5198, 1.0], ["S", 0.2325, 0.5216, 0.1198], ["Mo", 0.564, 0.3534, 0.0603], ["S", 0.2304, 0.0198, 0.0002], ["S", 0.2303, 0.0197, 0.1202], ["Mo", 0.7307, 0.6869, 0.0601], ["S", 0.3976, 0.3532, 0.0001], ["S", 0.3973, 0.3539, 0.12], ["Mo", 0.8969, 0.0198, 0.0602], ["S", 0.5646, 0.6872, 0.9998], ["S", 0.5639, 0.6867, 0.1199], ["Mo", 0.7309, 0.1864, 0.0607], ["S", 0.3974, 0.8531, 0.0006], ["S", 0.3972, 0.8527, 0.12], ["Mo", 0.8973, 0.52, 0.0606], ["S", 0.5636, 0.1857, 0.0008], ["S", 0.5636, 0.1866, 0.1204], ["Mo", 0.0637, 0.8534, 0.0601], ["S", 0.7308, 0.5202, 0.0005], ["S", 0.7303, 0.5202, 0.1202], ["Mo", 0.0652, 0.3541, 0.0607], ["S", 0.7309, 0.0205, 0.0002], ["S", 0.7304, 0.0193, 0.1203], ["O", 0.2347, 0.0346, 0.7227], ["Hf", 0.2612, 0.902, 0.6102], ["O", 0.3151, 0.2183, 0.5205], ["O", 0.1233, 0.3749, 0.2271], ["N", 0.0097, 0.1264, 0.6212], ["Ti", 0.6678, 0.0919, 0.6891], ["O", 0.7992, 0.0717, 0.7262], ["Hf", 0.6024, 0.9053, 0.5919], ["O", 0.497, 0.4748, 0.6155], ["O", 0.3277, 0.4765, 0.4972], ["Hf", 0.2091, 0.9492, 0.3783], ["O", 0.8589, 0.522, 0.5014], ["O", 0.7313, 0.7253, 0.7679], ["Ti", 0.7472, 0.0614, 0.4955], ["Ti", 0.626, 0.8756, 0.3865], ["Hf", 0.1127, 0.3761, 0.4691], ["O", 0.2622, 0.8069, 0.4122], ["Hf", 0.7028, 0.839, 0.7102], ["N", 0.2987, 0.6912, 0.8224], ["Ti", 0.5531, 0.6952, 0.4737], ["Hf", 0.1087, 0.089, 0.6842], ["O", 0.2847, 0.5802, 0.7225], ["Ti", 0.7305, 0.352, 0.5246], ["Ti", 0.6302, 0.5856, 0.5642], ["O", 0.7459, 0.8524, 0.6352], ["Hf", 0.0391, 0.6614, 0.5308], ["O", 0.4773, 0.3391, 0.4093], ["N", 0.2337, 0.4981, 0.6209], ["O", 0.9397, 0.3907, 0.6604], ["O", 0.0631, 0.033, 0.5347], ["O", 0.0743, 0.9579, 0.4349], ["Ti", 0.1649, 0.2023, 0.5741], ["O", 0.6506, 0.3799, 0.5818], ["O", 0.3509, 0.9401, 0.8835], ["O", 0.1383, 0.5583, 0.5168], ["O", 0.5421, 0.6862, 0.404], ["O", 0.2822, 0.2436, 0.6337], ["O", 0.7756, 0.8068, 0.8578], ["O", 0.6933, 0.4799, 0.688], ["Hf", 0.432, 0.1357, 0.7571], ["O", 0.0911, 0.933, 0.6272], ["Hf", 0.911, 0.9078, 0.5883], ["O", 0.4258, 0.3386, 0.7131], ["N", 0.9201, 0.1959, 0.4414], ["O", 0.8292, 0.7091, 0.5639], ["O", 0.0772, 0.6649, 0.6031], ["Hf", 0.7003, 0.3109, 0.8215], ["O", 0.6936, 0.8796, 0.4636], ["O", 0.474, 0.557, 0.8107], ["O", 0.0121, 0.238, 0.3433], ["N", 0.5514, 0.8992, 0.6762], ["O", 0.5789, 0.5306, 0.4955], ["O", 0.5684, 0.8359, 0.7737], ["O", 0.5272, 0.8499, 0.3285], ["Hf", 0.5131, 0.2958, 0.6423], ["Ti", 0.6059, 0.7496, 0.8306], ["Hf", 0.9205, 0.8813, 0.801], ["N", 0.0309, 0.6357, 0.7235], ["O", 0.5467, 0.8415, 0.8729], ["Ti", 0.4487, 0.9061, 0.8358], ["O", 0.2706, 0.5994, 0.3208], ["O", 0.7345, 0.1206, 0.6234], ["O", 0.767, 0.4975, 0.7846], ["O", 0.4123, 0.0946, 0.6154], ["O", 0.9942, 0.4563, 0.3176], ["Hf", 0.9345, 0.2601, 0.6027], ["O", 0.6106, 0.2616, 0.475], ["Hf", 0.4042, 0.9107, 0.4796], ["Hf", 0.1539, 0.642, 0.3652], ["O", 0.9732, 0.0788, 0.8129], ["Hf", 0.5944, 0.5022, 0.7541], ["N", 0.7605, 0.3499, 0.8948], ["Ti", 0.1606, 0.8306, 0.7418], ["Ti", 0.3999, 0.7993, 0.7246], ["O", 0.5361, 0.6215, 0.7019], ["N", 0.2198, 0.2814, 0.4264], ["Ti", 0.2912, 0.5355, 0.7956], ["Ti", 0.3887, 0.3564, 0.4698], ["O", 0.1278, 0.265, 0.7168], ["Hf", 0.5536, 0.1912, 0.4038], ["O", 0.4048, 0.7313, 0.4812], ["Ti", 0.1959, 0.0238, 0.4915], ["O", 0.1282, 0.3884, 0.8111], ["O", 0.5643, 0.0067, 0.421], ["N", 0.2698, 0.8043, 0.6776], ["O", 0.8031, 0.9956, 0.5503], ["O", 0.3161, 0.3627, 0.3138], ["Hf", 0.3538, 0.4576, 0.6716], ["Hf", 0.1376, 0.591, 0.665], ["O", 0.738, 0.2831, 0.3715], ["N", 0.5545, 0.7051, 0.5571], ["Hf", 0.3254, 0.611, 0.5555], ["O", 0.0871, 0.2978, 0.5445], ["Hf", 0.9949, 0.0852, 0.3956], ["Ti", 0.915, 0.313, 0.3833], ["N", 0.3531, 0.9092, 0.7678], ["N", 0.5815, 0.0124, 0.5263], ["O", 0.8378, 0.2675, 0.5367], ["O", 0.3909, 0.1211, 0.3516], ["O", 0.3793, 0.8073, 0.5809], ["O", 0.518, 0.3127, 0.801], ["N", 0.0938, 0.7757, 0.3347], ["Ti", 0.3156, 0.2572, 0.3645], ["Hf", 0.1608, 0.4006, 0.299], ["O", 0.8089, 0.9502, 0.3687], ["Hf", 0.9806, 0.2253, 0.7703], ["N", 0.0568, 0.4733, 0.4151], ["N", 0.5829, 0.2014, 0.7038], ["O", 0.0732, 0.8418, 0.8004], ["O", 0.146, 0.0854, 0.3487], ["O", 0.35, 0.0569, 0.4478], ["O", 0.9339, 0.933, 0.7215], ["N", 0.2061, 0.8751, 0.5235], ["O", 0.565, 0.104, 0.8122], ["Hf", 0.848, 0.4589, 0.7188], ["O", 0.8527, 0.3162, 0.7728], ["H", 0.036, 0.7695, 0.3035], ["H", 0.1032, 0.3092, 0.1997], ["H", 0.4453, 0.7602, 0.3189], ["H", 0.9248, 0.4514, 0.294], ["H", 0.2026, 0.6774, 0.8327], ["H", 0.3497, 0.9132, 0.9189], ["H", 0.8445, 0.4373, 0.9091], ["H", 0.7051, 0.2873, 0.9244]]}, "definitions": "The barrier for holes is the channel's valence edge less the insulator's, and that for electrons is the insulator's conduction edge less the channel's. By our own rule, the glass's valence edge passes over one filled level for every 20 anions, which in oxides usually puts it 0.2 to 0.7 eV under the highest, and with nitrogen can put it further. Its conduction edge passes over up to as many empty levels that are spread over fewer than ten atoms.", "run_times": ["r²SCAN and HSE06 on the channel in our DFT code, 2 runs (3 to 12 atoms): 8 to 30 s each on 16 vCPUs (AMD EPYC, Intel Xeon).", "melt, quench and vibrations of the glass with PET-MAD, 6 runs (104 atoms): 2,170 to 2,314 s each on 4 vCPUs (AMD EPYC).", "r²SCAN relaxation of the glass in our DFT code, 6 runs (104 atoms): 270 to 651 s each on 16 vCPUs (AMD EPYC, Intel Xeon).", "levels of the glass in our DFT code, once with HSE06 and twice with dielectric-dependent PBE0, 6 runs (104 atoms): 491 to 787 s each on 16 vCPUs (AMD EPYC).", "melt and quench of the film with PET-MAD, 16 runs (124 atoms): 1,857 to 2,975 s each on 4 vCPUs (AMD EPYC).", "relaxation of the sheet on the film with PET-MAD and D3, 16 runs (160 atoms): 439 to 855 s each on 4 vCPUs (AMD EPYC).", "r²SCAN+rVV10 relaxation of the stack in our DFT code, 16 runs (160 atoms): 104 to 198 s each on 16 vCPUs (AMD EPYC, Intel Xeon)."]}